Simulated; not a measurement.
{"formula": "Al2MoO6", "space_group": "P4_2/mnm", "property": "band gap", "method": {"name": "HSE06, without phonons or spin–orbit coupling, but for the values that name the coupling", "program": "dft", "known_error": "In our tests on 25 oxides of early transition metals to which it gave 2 to 4 eV, HSE06 missed the measured gap, mostly an edge of absorption, by 0.4 eV on average, and was usually too wide."}, "structure": {"cell": {"a": 4.486, "c": 8.572}, "sites": [["Al", "4e", 0, 0, 0.336], ["Mo", "2a", 0, 0, 0], ["O", "4f", 0.305, 0.305, 0], ["O", "8j", 0.3019, 0.3019, 0.3339]], "relaxed_in": "r²SCAN", "starting_structure": "a calculated one from the Alexandria database"}, "values": {"band_gap_eV": 2.21, "gap_type": "direct", "valence_top_at": "Γ", "conduction_bottom_at": "Γ", "least_direct_gap_eV": 2.21, "band_gap_with_spin_orbit_eV": 2.21}, "ground_state": {"method": "r²SCAN", "program": "dft", "energy_above_hull_meV_per_atom": 60, "band_gap_eV": 1.22, "magnetic_order": "none"}, "notes_on_the_results": {"notes": ["Spin–orbit coupling doesn't change the gap in r²SCAN on this structure, and so is taken not to change HSE06's."]}, "run_times": {"this_property": ["HSE06 single point (18 atoms, 108 k-points): 23 s on 16 vCPUs (AMD EPYC).", "r²SCAN+SOC single point with band energies (18 atoms, 75 k-points, with a search for the band edges over many further k-points): 55 s on 16 vCPUs (AMD EPYC).", "Together these used 21 vCPU-minutes.", "Of these, the runs added for a study of the band edges with spin–orbit coupling (methods run: r²SCAN+SOC) used 15 vCPU-minutes.", "A calculation may also rest on runs that weren't added for it."]}}